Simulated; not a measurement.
{"formula": "Zr2IrGa2", "space_group": "P4/mbm", "property": "relaxed structure and formation energy", "method": {"name": "r²SCAN", "program": "dft", "known_error": "On alloys and other crystals with few anions or none in our tests, it missed measured formation enthalpies by 0.05 eV per atom and volumes by 1.5% on average. Its competing phases and elements may have used any of our builds. Put on one zero, their energies agreed within 0.13 meV per atom in nine of ten, but about one magnetic run in fifty ended in another state."}, "notes": ["A learned potential took the relaxation's first steps, and DFT finished it. No distortion of lower symmetry was looked for, except any that an order of spins or orbitals brings, so the crystal may be unstable against one.", "The values with spin–orbit coupling rest on a further run, with no atom moved. All the others leave it out.", "The hull is built from a list of measured and predicted phases of these elements, in the same method. Most of those were relaxed by a learned potential and then loosely by DFT, which in a few left the potential's cell as it was.", "In our tests the cohesive energies of 22 transition metals missed by 0.4 eV per atom on average, and a compound carries its elements' errors in proportion.", "The states at the Fermi level are averaged over about 0.1 eV.", "The formation energy is relative to ω-Zr (lower in r²SCAN than its usual form), fcc Ir and α-Ga."], "values": {"formation_energy_eV_per_atom": -0.813, "energy_above_hull_meV_per_atom": 36, "cohesive_energy_eV_per_atom": 5.65, "band_gap_eV": 0.0, "states_at_fermi_level_per_eV_per_atom": 0.54, "unenhanced_sommerfeld_coefficient_mJ_per_K2_per_mol_of_atoms": 1.27, "density_g_per_cm3": 9.76, "volume_Å3_per_atom": 17.5, "magnetic_order": "none", "formation_energy_with_spin_orbit_eV_per_atom": -0.814, "band_gap_with_spin_orbit_eV": 0.0, "states_at_fermi_level_with_spin_orbit_per_eV_per_atom": 0.55, "dimensions_of_bonding": 3, "is_polar": false, "nearest_neighbours_Å": {"Ga–Ga": 2.48, "Ir–Ga": 2.57, "Zr–Ga": 2.71}, "neighbours": {"Zr": "6 Ga (2 at 2.71 and 4 at 2.86 Å), 4 Ir at 3.16 Å and 5 Zr (1 at 3.23 and 4 at 3.45 Å)", "Ir": "4 Ga at 2.57 Å and 8 Zr at 3.16 Å [cuboctahedron]", "Ga": "1 Ga at 2.48 Å, 2 Ir at 2.57 Å and 6 Zr (2 at 2.71 and 4 at 2.86 Å)"}, "lowest_mixture_of_other_formulas": [{"formula": "ZrIrGa", "space_group": "P-62m", "share_of_atoms": 0.6, "formation_energy_eV_per_atom": -0.932, "structure_is_by_analogy": true}, {"formula": "ZrGa", "space_group": "I4_1/amd", "share_of_atoms": 0.4, "formation_energy_eV_per_atom": -0.724, "structure_is_from": "the Materials Project"}], "energy_above_that_mixture_meV_per_atom": 36}, "structure": {"cell": {"a": 6.588, "c": 4.033}, "sites": [["Zr", "4g", 0.1733, 0.6733, 0], ["Ir", "2b", 0, 0, 0.5], ["Ga", "4h", 0.3671, 0.8671, 0.5]], "relaxed_in": "r²SCAN", "before_relaxation": {"source": "a calculated one from the Alexandria database", "space_group": "P4/mbm", "cell": {"a": 6.638, "c": 4.048}, "sites": [["Zr", "4g", 0.1727, 0.6727, 0], ["Ir", "2b", 0, 0, 0.5], ["Ga", "4h", 0.3668, 0.8668, 0.5]]}}, "notes_on_the_results": {"notes": ["Another structure of this formula, one from Alexandria in space group P4/mnc, lies 19 meV per atom below the crystal. That structure has a formation energy of −0.832 eV per atom and 17.5 Å³ per atom, and is listed with 20 atoms in its primitive cell. On its own mesh of k-points, that structure's gap is zero in r²SCAN.", "No lower state came from starting with parallel or opposed spins."]}, "run_times": {"relaxation_and_ground_state": ["The learned potential PET-MAD, first guess at the structure, which DFT may not use (10 atoms): 18 s on 4 vCPUs (AMD EPYC).", "r²SCAN single point, 11 runs: from 10 s (10 atoms, 192 k-points, light settings) to 46 s (20 atoms, 96 k-points, spin-polarised, light settings) on 4 vCPUs (Intel Xeon), summing to 4.4 min.", "r²SCAN single point (20 atoms, 96 k-points, spin-polarised, light settings): 11 s on 16 vCPUs (AMD EPYC).", "r²SCAN relaxation (10 atoms, 216 k-points, 5 steps): 27 s on 4 vCPUs (Intel Xeon).", "r²SCAN single point with band energies (10 atoms, 250 k-points, bands at 139 k-points): 11 s on 16 vCPUs (Intel Xeon).", "r²SCAN single point with density of states (10 atoms, 175 k-points, 1,400-point k-mesh for the density of states): 9 s on 16 vCPUs (Intel Xeon).", "r²SCAN+SOC single point with density of states (10 atoms, 175 k-points, 1,400-point k-mesh for the density of states): 38 s on 16 vCPUs (Intel Xeon).", "Together these used 39 vCPU-minutes."]}}